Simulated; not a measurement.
{"formula": "ZnGeAsP", "space_group": "I2_12_12_1", "property": "orbital make-up of the electronic states", "method": {"name": "r²SCAN, with Löwdin's projections of the states", "program": "our DFT code", "known_error": "In our tests on 61 crystals, our DFT code and VASP agreed within 0.05 eV on a centre and 1 point on a share nine times in ten, but another choice of orbitals often changes a share by 10 to 60% of itself, and typically moves a centre by 0.1 eV, or by 0.3 for an early metal's d and 0.7 for a metal's p."}, "notes": ["Our DFT code projects the states on free atoms' orbitals, made orthogonal by Löwdin's method, and our own script averages over energy, so counts and shares are approximate.", "A shell's centre is the mean energy of the middle 80% of its filled states, over all its element's atoms, and its marks are the means around their 10% and 90% points. Its count includes its share of the bonds, so a formally empty shell has one too.", "In our tests against measurement (in arXiv:1505.05245 and arXiv:2007.11150), r²SCAN put the d states of Zn and Cd 1.6 to 3.2 eV too high.", "Energies are from the valence-band top, and states are counted down to −17 eV. A shell may have gaps between its marks, so its centre is a mean and needn't be a level. Weight in a distant band can pull a mark far out, and the centre too.", "The shares of the highest filled and the lowest empty state are means over any states that are degenerate with them. Those within 0.3 eV can differ, since a flatter band nearby can outweigh that state.", "The rest of the states lies in shells that aren't named, such as most elements' outer s, or in no orbital, as between the atoms. Most metals' empty p shells aren't projected on, so their neighbours' counts and shares take in part of that weight.", "The remaining notes are on the crystal's structure and ground state.", "The gap in r²SCAN is typically 20 to 30% too narrow, by our tests."], "structure": {"cell": {"a": 5.534, "b": 5.574, "c": 10.975}, "sites": [["Zn", "4c", 0, 0.25, 0.1166], ["Ge", "4c", 0, 0.25, 0.6223], ["As", "4a", 0.7533, 0, 0.25], ["P", "4b", 0.25, 0.992, 0]], "relaxed_in": "r²SCAN", "starting_structure": "a calculated one from the Materials Project"}, "values": {"filled_shells": {"Zn 3d": {"electrons_per_atom": 10.0, "centre_eV": -7.03, "lower_mark_eV": -7.4, "upper_mark_eV": -6.6}, "Ge 4s": {"electrons_per_atom": 1.3, "centre_eV": -9.82, "lower_mark_eV": -13.1, "upper_mark_eV": -5.7}, "Ge 4p": {"electrons_per_atom": 2.4, "centre_eV": null, "lower_mark_eV": null, "upper_mark_eV": -2.0}, "As 4s": {"electrons_per_atom": 1.7, "centre_eV": -10.96, "lower_mark_eV": -13.0, "upper_mark_eV": -5.0}, "As 4p": {"electrons_per_atom": 3.9, "centre_eV": -3.01, "lower_mark_eV": -7.0, "upper_mark_eV": -0.9}, "P 3p": {"electrons_per_atom": 4.0, "centre_eV": -3.33, "lower_mark_eV": -7.3, "upper_mark_eV": -1.1}}, "shares_within_0.3_eV_of_the_valence_band_top_percent": {"As 4p": 46, "P 3p": 39, "Ge 4p": 5, "Zn 3d": 3, "As 4s": 1, "the rest": 6}, "shares_within_0.3_eV_of_the_conduction_band_bottom_percent": {"Ge 4s": 21, "As 4p": 19, "P 3p": 19, "Ge 4p": 15, "As 4s": 5, "Zn 3d": 1, "the rest": 20}, "shares_of_the_highest_filled_state_percent": {"P 3p": 46, "As 4p": 42, "Ge 4p": 4, "Zn 3d": 4, "the rest": 4}, "shares_of_the_lowest_empty_state_percent": {"Ge 4s": 26, "P 3p": 23, "As 4p": 13, "As 4s": 13, "Ge 4p": 10, "the rest": 15}}, "ground_state": {"method": "r²SCAN", "program": "our DFT code", "energy_above_hull_meV_per_atom": 7, "magnetic_order": "none"}, "notes_on_the_results": {"notes": ["Part of Ge 4p lies far down, among the s bands, which pull its lower mark down to −11.5 eV, and can pull its centre too, which comes out at −5.15 eV, so neither is given as a value."]}, "run_times": {"this_property": ["Our DFT code, r²SCAN single point with density of states (8 atoms, 5×5×5 k-mesh, 11×11×11 k-mesh for the density of states): 19 s on 16 vCPUs (AMD EPYC)."]}}